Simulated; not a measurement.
{"formula": "Zn4Be3Si3O12S", "space_group": "P-43n", "property": "effective masses", "method": {"name": "r²SCAN without spin–orbit coupling or phonons, as the bare bands' conductivity masses, averaged over each edge's carriers at 300 K", "program": "The DFT code and BoltzTraP2 26.3.1", "known_error": "We have no test on bands as narrow as its holes', whose masses depend strongly on the functional, and whose real carriers often hop as small polarons, while in our tests the electrons' masses of 12 semiconductors were 8% off HSE06's."}, "notes": ["The distance to the next band is the least at one k-point, among the states within 0.1 eV of the edge.", "The remaining notes are on the crystal's structure and ground state.", "The gap in r²SCAN is typically 20 to 30% too narrow, by our tests."], "caution": "Some of these results are doubtful; see the notes after them.", "structure": {"cell": {"a": 8.102}, "sites": [["Zn", "8e", 0.1657, 0.1657, 0.1657], ["Be", "6c", 0.25, 0.5, 0], ["Si", "6d", 0.25, 0, 0.5], ["O", "24i", 0.0941, 0.3622, 0.6378], ["S", "2a", 0, 0, 0]], "relaxed_in": "r²SCAN", "starting_structure": "a calculated one from the Materials Project"}, "values": {"electron_mass_mₑ": 0.45, "electron_density_of_states_mass_mₑ": 0.44, "effective_density_of_conduction_states_at_300_K_per_cm3": 7.3e+18, "conduction_bottom_at": "Γ", "distance_to_the_next_conduction_band_eV": 1.74, "hole_mass_mₑ": 31, "hole_density_of_states_mass_mₑ": 33, "effective_density_of_valence_states_at_300_K_per_cm3": 4.7e+21, "valence_top_at": "M", "distance_to_the_next_valence_band_eV": 0.0}, "ground_state": {"method": "r²SCAN", "program": "dft", "energy_above_hull_meV_per_atom": 0, "magnetic_order": "none"}, "notes_on_the_results": {"notes": ["The valence band comes within 0.02 eV of its top at Γ too.", "HSE06 puts a band edge in another valley, so the masses may differ from these."]}, "run_times": {"this_property": ["r²SCAN single point with band energies, 5 runs (46 atoms, 3×3×3 k-mesh): from 15 s (bands at 10 k-points) to 2.8 min (bands at 320 k-points) on 16 vCPUs (AMD EPYC), summing to 6.6 min.", "BoltzTraP2, band interpolation and Boltzmann transport (46 atoms, 13 bands, 94 irreducible k-points): 3 s on 4 vCPUs (Intel Xeon).", "Together these used 1.8 vCPU-hours."]}}